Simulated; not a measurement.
{"formula": "ScTi2N3", "space_group": "Immm", "property": "dilute substitutional solute", "of": {"solute": "Ni"}, "method": {"name": "r²SCAN supercell, relaxed in a fixed cell and corrected for its strain", "program": "dft", "known_error": "In pure non-magnetic metals, plain r²SCAN missed 22 measured heats of solution by 0.13 eV on average and up to 0.5, 32 changes of volume by 0.6 Å³ and up to 3.8, with transition metals' the worst, and 18 bindings with a vacancy by 0.07 eV and up to 0.2, and all three heats at saturation were 0.3 to 0.7 eV too high; no compound was checked."}, "notes": ["One atom of Ni took the place of one of Ti or Sc or N in a supercell of 96 atoms that repeats every 10.6 Å, and the atoms were relaxed in the fixed cell. Each of four unlike sites was calculated.", "An element's sites are numbered in the order in which the structure lists them."], "structure": {"cell": {"a": 3.044, "b": 4.321, "c": 9.139}, "sites": [["Sc", "2a", 0, 0, 0], ["Ti", "4i", 0, 0, 0.3344], ["N", "2d", 0.5, 0, 0.5], ["N", "4j", 0.5, 0, 0.1728]], "relaxed_in": "r²SCAN", "starting_structure": "a calculated one from the Alexandria database"}, "values": {"replaces": "Ti", "heat_of_solution_from_its_element_eV": 1.37, "chemical_potential_of_the_replaced_atom_for_that_heat_from_its_element_eV": -2.86, "heat_of_solution_at_saturation_eV": 1.37, "change_of_volume_Å3_per_solute_atom": -0.2, "solute_moment_μB": 1.5}, "ground_state": {"method": "r²SCAN", "program": "dft", "energy_above_hull_meV_per_atom": 18, "magnetic_order": "none"}, "notes_on_the_results": {"notes": ["Its heat of solution on Ti is 1.37 eV, counted from ferromagnetic fcc Ni (space group Fm-3m). That is for the growth of the host that favours the solute most, with a chemical potential, counted from the element at 0 K, of −2.86 eV for Ti, in equilibrium with N₂ gas at 1000 K and 1 bar and solid TiN from the Materials Project. The heat would be 1.40 eV on Sc, 3.04 eV on N2 and 3.06 eV on N1, in the growth that favours each. So those differences needn't be site preferences. The Ni prefers the site of Ti to that of Sc by 0.03 eV where the host is grown poorest in Ti or Sc, and the site of N2 to that of Ti by 0.22 eV where it is poorest in N. None of the compounds of Ni that were calculated would form first in that growth, so the heat at saturation is the same. The higher the heat at saturation, the less dissolves.", "With the Ni on Ti, relaxing moves the nearest atoms: 6 N by 0.04 Å outwards on average. The Ni stays on the site, and as nearest neighbours has 6 N at 2.13 to 2.21 Å. By the cell's stress and the host's bulk modulus, each atom of Ni would hardly change the crystal's volume, by −0.2 Å³. The Ni has a moment of 1.49 μB. A real solute's may fluctuate or be screened, which this calculation can't show, and its size and heat depend on it. The cell has a net moment of 2.04 μB, along the solute's.", "On Sc the Ni would change the volume by −3.6 Å³, has a moment of 1.48 μB, and has 6 N at 2.13 to 2.18 Å. On N2 it would change the volume by +9.1 Å³, has next to no moment, and has 4 Ti at 2.20 to 2.31 Å and 2 Sc at 2.38 Å. On N1 it would change the volume by +9.3 Å³, has next to no moment, and has 2 Sc at 2.28 Å and 4 Ti at 2.28 Å.", "No site between the atoms was calculated. Each cell was relaxed again after the Ni had been pushed 0.3 Å off its place, so that no symmetry could hold it. That gained no more than 0.02 eV. A lower form may still have been missed. Zero-point motion and the entropy of vibrations are left out."]}, "run_times": {"this_property": ["Choice of a supercell: 3 s on 16 vCPUs (AMD EPYC).", "r²SCAN single point (6 atoms, 3,072 k-points): 61 s on 4 vCPUs (Intel Xeon 6975P-C).", "r²SCAN single point, 10 runs: from 16 s (6 atoms, 3,072 k-points) to 9.5 min (96 atoms, 192 k-points, spin-polarised) on 16 vCPUs, summing to 26 min.", "r²SCAN relaxation in a fixed cell, 18 runs (96 atoms, 3×3×3 k-mesh): from 22 s (4 steps) to 7.5 min (spin-polarised, 5 steps) on 16 vCPUs, summing to 38 min.", "Together these used 17 vCPU-hours.", "Its runs, timed or not, include those on the perfect crystal, but not any shared ones behind its elements' energies and its competing phases."]}}